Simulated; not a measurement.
{"formula": "C8H9N3O2", "space_group": "P-1", "property": "Bader charges", "method": {"name": "r²SCAN+rVV10, with Bader's analysis of the density", "program": "our DFT code", "known_error": "In our tests on over 100 crystals, our DFT code's and VASP's mean charges of an element differed by 0.01 e in the median, and by about 0.3 e at most, in perchlorates, where our DFT code's match a calculation with all the electrons."}, "notes": ["Sites are numbered by element in the order of the structure's list, and are given only where an element's atoms differ by 0.05 e or more.", "A Bader charge is not an oxidation state: in a salt it's usually smaller, and in an alloy it also counts how the atoms share the space.", "Our own script averages the atoms' charges, and gives any maximum of the density on a bond between two like atoms of a non-metal or metalloid to those atoms.", "The remaining notes are on the crystal's structure and ground state.", "In a crystal of molecules, the gap in r²SCAN+rVV10 was typically 35 to 45% narrower than by G₀W₀ in our tests."], "structure": {"cell": {"a": 3.763, "b": 8.818, "c": 12.5, "alpha": 70.06, "beta": 81.5, "gamma": 78.68}, "sites": [["C", "2i", 0.0115, 0.1913, 0.2082], ["C", "2i", 0.0389, 0.9143, 0.6835], ["C", "2i", 0.1439, 0.0152, 0.8164], ["C", "2i", 0.2323, 0.1362, 0.8531], ["C", "2i", 0.2364, 0.189, 0.6235], ["C", "2i", 0.3136, 0.2762, 0.7691], ["C", "2i", 0.3415, 0.3455, 0.4301], ["C", "2i", 0.4018, 0.3937, 0.9051], ["H", "2i", 0.0156, 0.9091, 0.6001], ["H", "2i", 0.0931, 0.31, 0.185], ["H", "2i", 0.1376, 0.4512, 0.4314], ["H", "2i", 0.1368, 0.3756, 0.9524], ["H", "2i", 0.2249, 0.1179, 0.9434], ["H", "2i", 0.3589, 0.3231, 0.3492], ["H", "2i", 0.3942, 0.7077, 0.0528], ["H", "2i", 0.3967, 0.6355, 0.5547], ["H", "2i", 0.4692, 0.5095, 0.9025], ["O", "2i", 0.2366, 0.199, 0.5153], ["O", "2i", 0.3947, 0.4062, 0.7884], ["N", "2i", 0.0533, 0.8691, 0.8735], ["N", "2i", 0.1388, 0.0479, 0.699], ["N", "2i", 0.3229, 0.3013, 0.6551]], "relaxed_in": "r²SCAN+rVV10", "starting_structure": "a measured one from the Crystallography Open Database"}, "values": {"mean_charges_e": {"C": 0.69, "H": 0.08, "O": -1.16, "N": -1.31}, "charges_of_unlike_sites_e": {"C1": 0.47, "C2": 0.3, "C3": 0.97, "C4": 0.03, "C5": 1.89, "C6": 1.07, "C7": 0.4, "C8": 0.43, "H1": 0.13, "H2": 0.06, "H3": 0.08, "H4": 0.05, "H5": 0.14, "H6": 0.07, "H7": 0.08, "H8": 0.08, "H9": 0.03, "N1": -1.24, "N2": -1.38, "N3": -1.32}, "mean_basin_volumes_Å3": {"C": 8.4, "H": 5.9, "O": 14.2, "N": 13.8}}, "ground_state": {"method": "r²SCAN+rVV10", "program": "our DFT code", "energy_above_hull_meV_per_atom": 256, "magnetic_order": "none"}, "run_times": {"this_property": ["Our DFT code, r²SCAN+rVV10 single point with Bader charges (44 atoms, 120 k-points): 27 s on 16 vCPUs (AMD EPYC)."]}}